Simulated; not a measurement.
{"formula": "MgCo3P2", "space_group": "C2/m", "property": "plasma frequency and Fermi velocity", "method": {"name": "r²SCAN", "program": "The DFT code and BoltzTraP2 26.3.1", "known_error": "In our tests on 28 metals, its plasma frequencies missed the measured ones by 13% in the median and were mostly too high, most of all in the magnets Fe and FeSn, at 1.7 and 2.6 times the measured."}, "notes": ["BoltzTraP2 interpolated the bands from 300 irreducible k-points. The sums over the Fermi surface are at 300 K, without spin–orbit coupling. The plasma frequency is Drude's, unscreened. All electrons are taken to have one mean free path λ, which isn't calculated. Correlations that make electrons heavier are left out.", "The remaining notes are on the crystal's structure and ground state.", "r²SCAN puts the magnetic metals Cr, Fe and Co too low in energy beside many of their compounds, so one that has been made can seem unstable, most of all where that element is among its competing phases."], "structure": {"cell": {"a": 14.462, "b": 3.542, "c": 8.818, "beta": 107.47}, "sites": [["Mg", "2a", 0, 0, 0], ["Mg", "4i", 0.1577, 0, 0.6995], ["Co", "2d", 0, 0.5, 0.5], ["Co", "4i", 0.0365, 0, 0.3236], ["Co", "4i", 0.2166, 0, 0.3948], ["Co", "4i", 0.3179, 0, 0.0359], ["Co", "4i", 0.3788, 0, 0.7953], ["P", "4i", 0.1944, 0, 0.1318], ["P", "4i", 0.362, 0, 0.5455], ["P", "4i", 0.4593, 0, 0.2148]], "relaxed_in": "r²SCAN", "starting_structure": "a calculated one from the Alexandria database"}, "values": {"plasma_frequency_eV": 2.36, "rms_fermi_velocity_1e5_m_per_s": 2.45, "resistivity_times_mean_free_path_1e-16_ohm_m2": 22.8, "lowest_plasma_frequency_eV": 1.12, "highest_plasma_frequency_eV": 3.08, "resistivity_times_mean_free_path_along_best_axis_1e-16_ohm_m2": 13.0, "resistivity_times_mean_free_path_along_worst_axis_1e-16_ohm_m2": 102}, "ground_state": {"method": "r²SCAN", "program": "dft", "energy_above_hull_meV_per_atom": 64, "magnetic_order": "none"}, "notes_on_the_results": {"notes": ["The plasma frequency is 3.08 eV along b, 2.44 at 6° from a and 1.12 at 6° from the normal to the ab plane, with a root mean square of 2.36. On their own k-mesh, these sums have 0.42 states per eV and atom at the Fermi level.", "The resistivity times λ is 13.0 × 10⁻¹⁶ Ω m² along b, 22.3 at 5° from a and 102 at 5° from the normal to the ab plane, with a harmonic mean of 22.8."]}, "run_times": {"this_property": ["r²SCAN single point with band energies, 3 runs (18 atoms, 240 k-points): from 12 s (bands at 111 k-points) to 25 s (bands at 300 k-points) on 16 vCPUs (AMD EPYC), summing to 61 s.", "BoltzTraP2, band interpolation and Boltzmann transport, 2 runs (18 atoms): 3 s (8 bands, 111 irreducible k-points) and 4 s (9 bands, 300 irreducible k-points) on 4 vCPUs (Intel Xeon).", "Together these used 17 vCPU-minutes."]}}